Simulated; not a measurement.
{"formula": "Ba3Pt2Zn4", "space_group": "C2/m", "property": "relaxed structure and formation energy", "method": {"name": "r²SCAN", "program": "our DFT code", "known_error": "On alloys and other crystals with few anions or none in our tests, it missed measured formation enthalpies by 0.05 eV per atom and volumes by 1.5% on average. Its competing phases and elements may have used any of our builds. Put on one zero, their energies agreed within 0.13 meV per atom in nine of ten, but about one magnetic run in fifty ended in another state."}, "notes": ["A learned potential took the relaxation's first steps, and DFT finished it. No distortion of lower symmetry was looked for, except any that an order of spins or orbitals brings, so the crystal may be unstable against one.", "The values with spin–orbit coupling rest on a further run, with no atom moved. All the others leave it out. In our tests on six compounds, our DFT code and VASP differed by 0.01 eV per atom on average in the coupling's effect on the formation energy.", "The hull is built from a list of measured and predicted phases of these elements, in the same method. Most of those were relaxed by a learned potential and then loosely by DFT, which in a few left the potential's cell as it was.", "In our tests the cohesive energies of 22 transition metals missed by 0.4 eV per atom on average, and a compound carries its elements' errors in proportion.", "The states at the Fermi level are averaged over about 0.1 eV.", "A label such as Ba1 counts that element's sites, in the structure's order.", "The formation energy is relative to bcc Ba, fcc Pt and hcp Zn.", "Our list of phases has no other structure of this formula, so none was compared."], "structure": {"cell": {"a": 12.167, "b": 4.425, "c": 9.125, "beta": 101.08}, "sites": [["Ba", "2a", 0, 0, 0], ["Ba", "4i", 0.33, 0, 0.343], ["Pt", "4i", 0.3866, 0, 0.7255], ["Zn", "4i", 0.0538, 0, 0.3781], ["Zn", "4i", 0.2781, 0, 0.9382]], "relaxed_in": "r²SCAN", "before_relaxation": {"source": "a calculated one from the Alexandria database", "space_group": "C2/m", "cell": {"a": 12.112, "b": 4.567, "c": 9.117, "beta": 100.56}, "sites": [["Ba", "2a", 0, 0, 0], ["Ba", "4i", 0.331, 0, 0.3414], ["Pt", "4i", 0.3898, 0, 0.7222], ["Zn", "4i", 0.0546, 0, 0.3787], ["Zn", "4i", 0.2784, 0, 0.938]]}}, "values": {"formation_energy_eV_per_atom": -0.542, "energy_above_hull_meV_per_atom": 37, "cohesive_energy_eV_per_atom": 3.14, "band_gap_eV": 0.0, "states_at_fermi_level_per_eV_per_atom": 0.67, "unenhanced_sommerfeld_coefficient_mJ_per_K2_per_mol_of_atoms": 1.59, "density_g_per_cm3": 7.33, "volume_Å3_per_atom": 26.78, "magnetic_order": "none", "formation_energy_with_spin_orbit_eV_per_atom": -0.522, "band_gap_with_spin_orbit_eV": 0.0, "states_at_fermi_level_with_spin_orbit_per_eV_per_atom": 0.66, "dimensions_of_bonding": 3, "is_polar": false, "nearest_neighbours_Å": {"Pt–Zn": 2.55, "Ba–Zn": 3.39, "Ba–Pt": 3.41}, "neighbours": {"Ba1": "8 Zn (2 at 3.39, 4 at 3.45 and 2 at 3.54 Å) and 4 Pt at 3.43 Å", "Ba2": "4 Pt (2 at 3.41, 1 at 3.43 and 1 at 3.62 Å) and 8 Zn at 3.44 to 3.63 Å", "Pt": "3 Zn (1 at 2.55 and 2 at 2.56 Å) and 6 Ba (2 at 3.41, 3 at 3.43 and 1 at 3.62 Å)", "Zn1": "2 Pt at 2.56 Å, 1 Zn at 2.79 Å and 6 Ba at 3.39 to 3.47 Å", "Zn2": "1 Pt at 2.55 Å, 2 Zn at 2.63 Å and 6 Ba (4 at 3.45, 1 at 3.54 and 1 at 3.63 Å)"}, "lowest_mixture_of_other_formulas": [{"formula": "BaPtZn", "space_group": "P6_3/mmc", "share_of_atoms": 0.467, "formation_energy_eV_per_atom": -0.738, "structure_is_from": "OQMD"}, {"formula": "BaZn5", "space_group": "Cmcm", "share_of_atoms": 0.267, "formation_energy_eV_per_atom": -0.26, "structure_is_from": "the Materials Project"}, {"formula": "Ba2PtZn", "space_group": "R3m", "share_of_atoms": 0.267, "formation_energy_eV_per_atom": -0.618, "structure_is_from": "Alexandria"}], "energy_above_that_mixture_meV_per_atom": 37}, "notes_on_the_results": {"notes": ["The relaxed crystal is itself among the listed phases, one from Alexandria.", "No lower state came from starting with parallel spins."]}, "run_times": {"relaxation_and_ground_state": ["The learned potential PET-MAD, first guess at the structure, which DFT may not use (9 atoms): 17 s on 4 vCPUs (AMD EPYC).", "Our DFT code, r²SCAN single point, 2 runs (9 atoms): 15 s (162 k-points, light settings) and 26 s (50 k-points, spin-polarised) on 4 vCPUs (AMD EPYC).", "Our DFT code, r²SCAN single point, 3 runs (9 atoms): from 11 s (162 k-points, spin-polarised, light settings) to 12 s (400 k-points) on 16 vCPUs (AMD EPYC), summing to 34 s.", "Our DFT code, r²SCAN relaxation, 2 runs (9 atoms): 19 s (180 k-points, 7 steps) and 23 s (400 k-points, 5 steps) on 16 vCPUs (AMD EPYC).", "Our DFT code, r²SCAN single point with band energies (9 atoms, 200 k-points, bands at 264 k-points): 21 s on 16 vCPUs (AMD EPYC).", "Our DFT code, r²SCAN single point with density of states (9 atoms, 108 k-points, 864-point k-mesh for the density of states): 13 s on 16 vCPUs (AMD EPYC).", "Our DFT code, r²SCAN+SOC single point with density of states (9 atoms, 108 k-points, 864-point k-mesh for the density of states): 54 s on 16 vCPUs (AMD EPYC).", "Together these used 48 vCPU-minutes."]}}